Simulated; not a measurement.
{"formula": "Ni3(O2)4", "space_group": "R-3", "property": "thermal expansion", "method": {"name": "harmonic phonons by finite displacements in r²SCAN+U", "program": "Our DFT code for the forces and phonopy 4.13 for the interpolation, with our own scripts for the force constants and sums", "known_error": "In our tests of r²SCAN, 11 of 136 crystals with a measured structure had an imaginary mode, and in 7 crystals whose lowest mode was at 20i to 73i cm⁻¹, VASP's lay within 9 cm⁻¹ of it."}, "notes": ["The k-mesh stands for a supercell 46 Å across, and not the 48 or more that we aim at in a metal, to keep within our limits on one calculation's memory and time.", "Its magnetic state has less symmetry than its space group, as has any distortion that comes with it, which can split modes, and where it makes two kinds of one named point, the softer is listed.", "The electrons are smeared by 0.15 eV, which weakens any anomaly that comes from the Fermi surface.", "r²SCAN can invent an imaginary mode in a magnetic metal: in our test it gave a stable ferromagnet (hcp Co) a large one, in two programs.", "The k-points can move a metal's low modes far: in our tests a denser mesh raised one by half in one metal, and made a large imaginary one real in another.", "Wavevectors q are in the reciprocal axes of the conventional cell.", "The remaining notes are on the crystal's structure and ground state.", "r²SCAN+U can choose the wrong magnetic order, or give one to a crystal that really has none."], "caution": "Some of these results are doubtful; see the notes after them.", "values": {"mean_linear_expansion_at_300_K_1e-6_per_K": null}, "structure": {"cell": {"a": 6.67, "c": 8.052}, "sites": [["Ni", "9d", 0.5, 0, 0.5], ["O", "6c", 0, 0, 0.0902], ["O", "18f", 0.0491, 0.4352, 0.0258]], "relaxed_in": "r²SCAN+U (U = 2.4 eV on Ni)", "starting_structure": "a calculated one from the Open Quantum Materials Database"}, "ground_state": {"method": "r²SCAN+U", "program": "our DFT code", "energy_above_hull_meV_per_atom": 101, "magnetic_order": "ferrimagnetic"}, "notes_on_the_results": {"notes": ["No expansion was calculated, since the quasi-harmonic approximation needs every phonon to be real.", "The imaginary modes weren't calculated again with more k-points, although too few can make one where the bands are steep.", "There are imaginary modes at 2 of the 12 wavevectors that were calculated. The lowest calculated mode is 273i cm⁻¹ at q = (0, 0, 3/2). It has 66% of its kinetic energy on Ni and 34% on O, and moves the atoms mostly perpendicular to c. O moves furthest. So the crystal, as calculated, would distort at 0 K. But the noise in the force constants is put at 1.24 eV/Å², far above the usual. With a Hubbard U that can mean that the slightest shifts rearrange the electrons, so that the forces aren't proportional to them. The size of that frequency then means little.", "With a Hubbard U, so large an imaginary mode, beside unusually noisy force constants, may mean that the electrons' calculated state is itself unstable, or nearly so, to an order of charges or orbitals that its cell or symmetry leaves out. It then doesn't show that the real crystal distorts. So none of its frequencies counts as a value.", "The remaining notes are on the crystal's structure and ground state.", "The crystal comes out as a metal with its U, which suits insulators: a U favours moments, and an order of charges or orbitals that would open a gap can be missed."]}, "run_times": {"this_property": ["Our DFT code, r²SCAN+U single point, 240 runs (spin-polarised): from 36 s (11 atoms, 768 k-points) to 21 min (44 atoms, 192 k-points) on 16 vCPUs (AMD EPYC), summing to 20 h.", "phonopy, phonon spectrum and thermal properties from given force constants (11 atoms): 2 s on 4 vCPUs (AMD EPYC).", "phonopy, phonon density of states from given force constants (11 atoms): 2 s on 4 vCPUs (AMD EPYC).", "Together these used 323 vCPU-hours."]}}